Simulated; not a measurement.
{"formula": "In3GaAs4", "space_group": "P-43m", "property": "point defect", "of": {"defect": "Ga vacancy"}, "method": {"name": "r²SCAN+rVV10 supercell at one k-point, searched from several starting structures in PBEsol, corrected for its size, and set against HSE06's band edges", "program": "VASP 6.6.1, with our DFT code for the band edges and the permittivity, and pydefect 0.10.1 for the correction", "known_error": "This sort of defect wasn't checked systematically, but donors' levels deeper than 0.1 eV were 0.4 eV from measured ones on average, and anion vacancies' 0.6 eV; formation energies were 0.5 eV off for Schottky and Frenkel pairs, nearly all in halides, and a like calculation of neutral oxygen vacancies was 0.8 eV off."}, "notes": ["Charges from +3 to −3 were calculated, in a supercell of 48 atoms whose images lie 10.3 Å apart. There, at one mean-value k-point, away from Γ, VASP relaxed 35 defect structures with PBEsol, and then, with r²SCAN+rVV10, the best at each charge that the defect held. A relaxation stops, often at its first step in the second functional, once it is predicted to gain under 4 meV more in the first or 8 meV in the second, and that gain is counted. One that runs out of steps may have up to 50 meV left. The size correction (after Kumagai and Oba) uses a static permittivity of 14.5, from our DFT code's perturbation theory with r²SCAN. That functional gives this crystal a direct gap of only 0.28 eV, so the permittivity is a rough one, from a coarse k-mesh that avoids the points of high symmetry."], "caution": "Some of these results are doubtful; see the notes after them.", "values": {"host_band_gap_eV": 0.58, "stable_charges": [1, -3], "further_charges_may_be_stable": true, "transition_levels": [{"charges": "+1/-3", "above_valence_band_eV": 0.53, "below_conduction_band_eV": 0.05}], "formation_energy_with_fermi_level_at_valence_band_top_eV": {"+3": 2.14, "+2": 2.34, "+1": 1.98, "-1": 3.46, "-2": 3.78, "-3": 4.1}, "formation_energy_with_fermi_level_in_mid_gap_eV": 2.27, "growth_for_these_energies": {"favours_the_defect": "most", "chemical_potentials_from_elements_at_0_K_eV": {"Ga": -0.88}, "in_equilibrium_with": ["the phases into which the crystal would decompose, in its place", "elemental As", "solid GaAs from the Materials Project"]}, "opposite_growth": {"chemical_potentials_from_elements_at_0_K_eV": {"Ga": -0.16}, "in_equilibrium_with": ["the phases into which the crystal would decompose, in its place", "elemental In", "solid GaAs from the Materials Project", "solid InAs from the Materials Project"], "adds_to_formation_energy_eV": 0.72}, "capture_of_a_carrier": {"charge_before": -3, "captures": "hole", "zero_phonon_line_eV": 0.32, "relaxation_energy_eV": 0.09, "mean_phonon_energy_meV": null, "huang_rhys_factor": null, "classical_barrier_to_nonradiative_capture_eV": null, "emission_peak_if_radiative_eV": 0.23, "emission_width_at_300_K_eV": 0.16}}, "structure": {"cell": {"a": 5.973}, "sites": [["In", "3c", 0, 0.5, 0.5], ["Ga", "1a", 0, 0, 0], ["As", "4e", 0.2395, 0.2395, 0.2395]], "relaxed_in": "r²SCAN+rVV10", "starting_structure": "an ordered model of a disordered alloy, made by putting other elements into a structure from the Materials Project or the Crystallography Open Database and relaxing it with the learned potential PET-OMat"}, "ground_state": {"method": "r²SCAN+rVV10", "program": "our DFT code", "energy_above_hull_meV_per_atom": 15, "magnetic_order": "none"}, "notes_on_the_results": {"notes": ["Aligned by the mean electrostatic potential, HSE06's valence-band top lies 0.14 eV below r²SCAN+rVV10's, and its conduction-band bottom 0.18 eV above r²SCAN+rVV10's, whose gap is 0.26 eV with the supercell's settings. Unless it is said below, a deep level stays put while those edges move, so its depth changes by that edge's shift.", "The level (+1/−3) takes more than one electron at once (negative U), and there the charge 0 lies 0.05 eV higher by a hydrogen-like estimate, −1 lies 0.42 eV higher and −2 lies 0.21 eV higher.", "At a charge of −3, its 4 nearest As (at first 2.48 Å away) move about 0.3 Å inwards. At a charge of +1, one As atom nearby moves 2.4 Å, into the empty site, and then has 3 As at 2.50 Å.", "At a charge of +3 it or the atoms near it can rearrange, but the best such structure that was found misses being stable by 0.17 eV where it comes nearest: one As atom nearby moves 2.3 Å, into the empty site, and then has 3 As at 2.49 Å.", "These energies put the crystal 15 meV per atom above its competing phases of other formulas, which is within the functional's error, so it is taken as level with them, which narrows the chemical potentials' range or fixes them.", "At a charge of −3 the defect can capture a hole from the valence-band top, which frees 0.32 eV. The atoms then move, by 2.2 amu^½ Å in mass-weighted distance, and give 0.09 eV to phonons, so the emission peaks at 0.23 eV. Of that relaxation, 0.03 eV is the correction for the cell's size, mostly for the ions' polarisation beyond it. The motion and its forces are only those within the cell. They relax too little within the cell for the phonons' energy to be told from noise, but by a classical estimate the band is 0.16 eV wide at half its height at 300 K. As it came, that energy is 13 meV, for a Huang–Rhys factor of 6.7, which is only for information. The two states' parabolas cross 0.14 eV up, which is the classical barrier to capture without light. Any error in HSE06's gap passes into these energies. This capture is at the level (−2/−3), 0.32 eV above the valence-band top and 0.26 eV below the conduction-band bottom. That isn't among the levels above, since the state at a charge of −2 misses being stable by 0.21 eV where it comes nearest. In that state, with one unpaired electron and 45% of the atoms' spin on three As, its 4 nearest As (at first 2.48 Å away) move about 0.25 Å inwards. With so little relaxation the barrier can't be told from noise either. In our tests in GaN, this method's emission peaks were 0.15 to 0.9 eV too low.", "At a charge of −1 or above, the vacancy's holes can bond the anions around it in many ways. So further starting structures brought those anions together, or moved one towards the empty site. The most promising new structures, if any, were also relaxed in r²SCAN+rVV10, and count where it finds them clearly lower. A still lower one isn't ruled out. That near the conduction-band bottom, and at so high a charge, (+1/−3) may not lie in the gap at all, given the error of the correction for the cell's size.", "At a charge of +1 it has in effect become As on Ga's site beside a vacancy of As. No barrier to that change was calculated, so a plain vacancy may persist, with other levels. Only the nearest neighbours are listed, so longer bonds may be left out.", "The remaining notes are on the crystal's structure and ground state.", "In r²SCAN+rVV10, a gap as narrow as this crystal's is often half the real one, or less."]}, "run_times": {"this_property": ["Our DFT code, r²SCAN single point, 2 runs (8 atoms): 9 s (54 k-points) and 15 s (256 k-points) on 4 vCPUs (Intel Xeon).", "Our DFT code, r²SCAN single point with band energies, 4 runs (8 atoms): from 9 s (5×5×5 k-mesh, bands at 4 k-points) to 16 s (108 k-points, bands at 51 k-points) on 4 vCPUs, summing to 47 s.", "Our DFT code, HSE06 single point with band energies, 2 runs (8 atoms, 5×5×5 k-mesh): 37 s (bands at 1 k-point) and 44 s (bands at 3 k-points) on 16 vCPUs (AMD EPYC).", "Our DFT code, r²SCAN DFPT permittivity and Born charges with their ground state (8 atoms, 54 k-points): 3.3 min on 4 vCPUs (Intel Xeon).", "Our DFT code, r²SCAN DFPT Γ-point phonons with their ground state (8 atoms, 54 k-points): 17 min on 4 vCPUs (Intel Xeon).", "pydefect, finite-size charge corrections, 42 runs: 2 to 4 s each on 4 vCPUs (Intel Xeon), summing to 95 s.", "Its runs, timed or not, include those on the perfect crystal, and any on an element, but not those behind its hull of competing phases."]}}